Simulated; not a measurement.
{"formula": "Ba3In2P4", "space_group": "C2/c", "property": "point defect", "of": {"defect": "Sn on In's site"}, "method": {"name": "r²SCAN+rVV10 supercell at one k-point, searched from several starting structures in PBEsol, corrected for its size, and set against HSE06's band edges", "program": "VASP 6.6.1, with our DFT code for the band edges and the permittivity, and pydefect 0.10.1 for the correction"}, "notes": ["Charges from +1 to −3 were calculated, in a supercell of 54 atoms whose images lie 10.9 Å apart. There, at one mean-value k-point, away from Γ, VASP relaxed 19 defect structures with PBEsol, and then, with r²SCAN+rVV10, the best at each charge that the defect held. A relaxation stops, often at its first step in the second functional, once it is predicted to gain under 4 meV more in the first or 8 meV in the second, and that gain is counted. One that runs out of steps may have up to 50 meV left. The size correction (after Kumagai and Oba) uses a static permittivity of 16 to 21 by axis.", "Only the nearest neighbours are listed, so longer bonds may be left out.", "The remaining notes are on the crystal's structure and ground state.", "The gap in r²SCAN+rVV10 is typically 20 to 30% too narrow, by our tests."], "caution": "Some of these results are doubtful; see the notes after them.", "structure": {"cell": {"a": 14.012, "b": 10.871, "c": 7.07, "beta": 90.14}, "sites": [["Ba", "4e", 0, 0.0989, 0.25], ["Ba", "8f", 0.1225, 0.3705, 0.5438], ["In", "8f", 0.2037, 0.1224, 0.9158], ["P", "8f", 0.1162, 0.3253, 0.027], ["P", "8f", 0.1581, 0.0854, 0.568]], "relaxed_in": "r²SCAN+rVV10", "starting_structure": "a calculated one from the Materials Project"}, "values": {"host_band_gap_eV": 1.82, "stable_charges": null, "transition_levels": [{"charges": "+1/0", "above_valence_band_eV": null, "below_conduction_band_eV": null}, {"charges": "0/-1", "above_valence_band_eV": null, "below_conduction_band_eV": null}, {"charges": "-1/-2", "above_valence_band_eV": 1.48, "below_conduction_band_eV": 0.34}], "formation_energy_with_fermi_level_at_valence_band_top_eV": {"+1": -0.53, "0": null, "-1": 2.2, "-2": 3.68, "-3": 5.54}, "formation_energy_with_fermi_level_in_mid_gap_eV": null, "growth_for_these_energies": {"favours_the_defect": "most", "chemical_potentials_from_elements_at_0_K_eV": {"Sn": -0.15, "In": -0.43}, "in_equilibrium_with": ["solid Ba₃Sn₂P₄ from the Materials Project"]}, "unpaired_electrons": {"+1": 0, "0": 1, "-1": 0, "-2": 1}}, "ground_state": {"method": "r²SCAN+rVV10", "program": "our DFT code", "energy_above_hull_meV_per_atom": 0, "magnetic_order": "none"}, "notes_on_the_results": {"notes": ["Aligned by the mean electrostatic potential, HSE06's valence-band top lies 0.22 eV below r²SCAN+rVV10's, and its conduction-band bottom 0.18 eV above r²SCAN+rVV10's, whose gap is 1.42 eV with the supercell's settings. Unless it is said below, a deep level stays put while those edges move, so its depth changes by that edge's shift.", "At a charge of +1, it has 4 P at 2.52 to 2.57 Å, where In had 4 P at 2.57 to 2.64 Å. At a charge of −1, it has 3 P at 2.58 to 2.64 Å, where In had 4 P at 2.57 to 2.64 Å (of which 1 P is now 3.17 Å away). At a charge of −2, with one unpaired electron and 48% of the atoms' spin on one In, one Sn and one P, it has 3 P at 2.55 to 2.65 Å and 1 In at 2.96 Å, where In had 4 P at 2.57 to 2.64 Å (of which 1 P is now 3.88 Å away), and lies 0.6 Å off the site, and 2 P atoms have moved 1.0 to 1.1 Å off their sites. At a charge of 0 the defect has the localised electron. 30% of its orbital is on one Sn, with 25% in all on two P and 9% on one Ba, up to 5.5 Å away. The Sn's 4 bonds to P, of 2.52 to 2.57 Å, lengthen by between 0.05 and 0.21 Å.", "The following capture's numbers are only for information, and aren't settled, since the energy of one of its two charges isn't. At a charge of 0 the defect can capture a hole from the valence-band top, which frees 1.34 eV. The atoms then move, by 4.2 amu^½ Å in mass-weighted distance, and give 0.47 eV to phonons, so the emission peaks at 0.87 eV. Of that relaxation, 0.10 eV is the correction for the cell's size, mostly for the ions' polarisation beyond it. The motion and its forces are only those within the cell. By the forces that set off that motion, the phonons' mean energy is 26 meV, and so the Huang–Rhys factor is 18. That makes the band 0.26 eV wide at half its height in the cold, and 0.38 eV at 300 K. The two states' parabolas cross 0.40 eV up, which is the classical barrier to capture without light. Any error in HSE06's gap passes into these energies.", "At a charge of 0 the electron is loosely trapped. In our tests such ones came out up to 1.1 eV deeper than in HSE06, so that charge's energy and levels aren't settled. That charge may be the lowest in mid-gap, so the energy there isn't settled.", "These numbers aren't settled, and are only for information. The charges that came out stable are +1, 0, −1 and −2. With the Fermi level at the valence-band top, the formation energy came out at 0.81 eV at a charge of 0. A localised carrier's energy is from an orbital of the distorted cell without it, and moves with its band edge from r²SCAN to HSE06. Counted from the valence-band top, the runs put the level (+1/0) at 1.34 eV and the level (0/−1) at 1.39 eV. In mid-gap the formation energy came out at 0.39 eV.", "With the Fermi level less than 0.53 eV above the valence-band top its energy is below zero, so it would form until it had pushed the Fermi level back.", "The remaining notes are on the crystal's structure and ground state.", "Learned potentials relaxed some other structures of this formula and put them higher, and DFT didn't calculate them, so one may still be lower."], "on_the_method": {"known_error": "Twenty donors' levels were 0.15 eV from measured ones on average, but the seven deeper than 0.1 eV were 0.4 off and the worst 1.4; formation energies were 0.5 eV off for Schottky and Frenkel pairs, nearly all in halides, and a like calculation of neutral oxygen vacancies was 0.8 eV off."}}, "run_times": {"this_property": ["Our DFT code, r²SCAN single point (18 atoms, 24 k-points): 9 s on 4 vCPUs (AMD EPYC).", "Our DFT code, r²SCAN single point (18 atoms, 90 k-points): 9 s on 16 vCPUs (AMD EPYC).", "Our DFT code, r²SCAN single point with band energies, 3 runs (18 atoms, 24 k-points): from 9 s (bands at 15 k-points) to 17 s (bands at 58 k-points) on 16 vCPUs (AMD EPYC), summing to 36 s.", "Our DFT code, HSE06 single point with band energies (18 atoms, 30 k-points, bands at 3 k-points): 4.6 min on 32 vCPUs (AMD EPYC).", "Our DFT code, r²SCAN single point with band energies (18 atoms, 36 k-points, bands at 4 k-points): 23 s on 4 vCPUs (AMD EPYC).", "Our DFT code, r²SCAN DFPT Γ-point phonons, permittivity and Born charges with their ground state (18 atoms, 30 k-points, further k-points of its own for the field's response): 2.4 min on 16 vCPUs (AMD EPYC).", "pydefect, finite-size charge corrections, 26 runs: 2 to 4 s each on 4 vCPUs, summing to 68 s.", "Its runs, timed or not, include those on the perfect crystal, and any on an element, but not those behind its hull of competing phases."]}}